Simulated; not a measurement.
{"formula": "HfIrSb", "space_group": "F-43m", "property": "relaxed structure and formation energy", "method": {"name": "r²SCAN", "program": "dft", "known_error": "On compounds other than oxides and halides in our tests, it missed measured formation enthalpies by 0.06 eV per atom and volumes by 1.6% on average. Its competing phases and elements may have used one too. Put on one zero, their energies agreed within 0.13 meV per atom in nine of ten, but about one magnetic run in fifty ended in another state."}, "notes": ["A learned potential took the relaxation's first steps, and DFT finished it. No distortion of lower symmetry was looked for, except any that an order of spins or orbitals brings, so the crystal may be unstable against one.", "The values with spin–orbit coupling rest on a further run, with no atom moved. All the others leave it out.", "The hull is built from a list of measured and predicted phases of these elements, in the same method. Most of those were relaxed by a learned potential and then loosely by DFT, which in a few left the potential's cell as it was.", "In our tests the cohesive energies of 22 transition metals missed by 0.4 eV per atom on average, and a compound carries its elements' errors in proportion.", "The formation energy is relative to hcp Hf, fcc Ir and rhombohedral Sb.", "Our list of phases has no other structure of this formula, so none was compared.", "The gap in r²SCAN is typically 20 to 30% too narrow, by our tests.", "With spin–orbit coupling a gap in r²SCAN is usually too narrow, so it needn't be nearer the real one than the gap without."], "values": {"formation_energy_eV_per_atom": -1.045, "energy_above_hull_meV_per_atom": 0, "cohesive_energy_eV_per_atom": 6.39, "band_gap_eV": 1.32, "gap_is_direct": true, "least_direct_gap_eV": 1.32, "density_g_per_cm3": 13.09, "volume_Å3_per_atom": 20.83, "magnetic_order": "none", "formation_energy_with_spin_orbit_eV_per_atom": -1.039, "band_gap_with_spin_orbit_eV": 1.17, "least_direct_gap_with_spin_orbit_eV": 1.17, "dimensions_of_bonding": 3, "is_polar": false, "nearest_neighbours_Å": {"Hf–Ir": 2.73, "Ir–Sb": 2.73}, "neighbours": {"Hf": "4 Ir at 2.73 Å and 6 Sb at 3.15 Å", "Ir": "4 Hf at 2.73 Å and 4 Sb at 2.73 Å", "Sb": "4 Ir at 2.73 Å and 6 Hf at 3.15 Å"}, "lowest_mixture_of_other_formulas": [{"formula": "HfIr", "space_group": "Cmcm", "share_of_atoms": 0.5, "formation_energy_eV_per_atom": -1.053, "structure_is_by_analogy": true}, {"formula": "IrSb3", "space_group": "Im-3", "share_of_atoms": 0.333, "formation_energy_eV_per_atom": -0.403, "structure_is_from": "the Materials Project"}, {"formula": "HfSb", "space_group": "Cmcm", "share_of_atoms": 0.167, "formation_energy_eV_per_atom": -0.624, "structure_is_from": "the Materials Project"}], "energy_above_that_mixture_meV_per_atom": -280}, "structure": {"cell": {"a": 6.299}, "sites": [["Hf", "4a", 0, 0, 0], ["Ir", "4c", 0.25, 0.25, 0.25], ["Sb", "4b", 0.5, 0.5, 0.5]], "relaxed_in": "r²SCAN", "before_relaxation": {"source": "a calculated one from the Open Quantum Materials Database", "space_group": "F-43m", "cell": {"a": 6.326}, "sites": [["Hf", "4a", 0, 0, 0], ["Ir", "4c", 0.25, 0.25, 0.25], ["Sb", "4b", 0.5, 0.5, 0.5]]}}, "notes_on_the_results": {"notes": ["The relaxed crystal is itself among the listed phases, one from OQMD.", "No moments survive from a start with parallel spins.", "The band gap is direct, at Γ."]}, "run_times": {"relaxation_and_ground_state": ["The learned potential PET-MAD, first guess at the structure, which DFT may not use (3 atoms): 10 s on 4 vCPUs (Intel Xeon).", "r²SCAN single point, 3 runs (3 atoms): from 6 s (5×5×5 k-mesh, spin-polarised) to 10 s (9×9×9 k-mesh) on 4 vCPUs (AMD EPYC), summing to 22 s.", "r²SCAN relaxation (3 atoms, 5×5×5 k-mesh, 4 steps): 8 s on 4 vCPUs (AMD EPYC).", "r²SCAN single point with band energies, 2 runs (3 atoms, 5×5×5 k-mesh): 6 s (bands at 2 k-points) and 7 s (bands at 47 k-points) on 4 vCPUs (AMD EPYC).", "r²SCAN+SOC single point with band energies, 2 runs (3 atoms, 5×5×5 k-mesh): 11 s (bands at 7 k-points) and 12 s (with a search for the band edges over many further k-points) on 4 vCPUs (AMD EPYC).", "Together these used 5.1 vCPU-minutes."]}}